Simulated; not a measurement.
{"subject": "Diffusion of one V adatom on Ni(100)", "series": ["Adatoms on Ni(100), in which the adatom changes", "V adatoms on metals' fcc (100) faces, in which the substrate's metal changes"], "substrate": "The cell has Ni₈₀ and one adatom, in 10.05 × 10.05 Å at 90°, and is 23.0 Å high. It was cut from the fcc crystal (a = 3.554 Å in RPBE), with close-packed rows along x, and its lowest 32 atoms are held. In RPBE the slab's moments of over 0.3 μB are all parallel. The clean slab was relaxed in each semilocal method, also from one random shake, which found nothing lower by over 0.02 eV. No other reconstruction was tried, whatever the real face does.", "method": {"RPBE": "Plane-wave PAW in the DFT code, with a cutoff of 420 eV (the middle of a smooth one), 3 × 3 k-points centred on Γ, Gaussian smearing of 0.15 eV extrapolated to zero, and a dipole correction. Spin is collinear, with a free moment. Each site and saddle is converged to 0.03 eV/Å on DFT's own forces, and each saddle's DFT curvature along its path is negative or nearly zero, unless a doubt says otherwise. Forces had an SCF tolerance of 1e-6 eV an atom, which is looser than the default. Each energy had the default, and the program's search for lower electronic states. In a magnetic slab that search keeps the order of the slab's moments.", "r²SCAN+rVV10": "Converged in the same way at its own lattice constant (-2.5%), with a cutoff of 510 eV. Its points began at RPBE's, and it had no search of its own for other sites or paths.", "search": "The learned potential PET-OMat-S v1.0.0, corrected to this case's 23 RPBE points, proposed the structures. From 5 unlike places it found 1 site and traced 1 path between sites, and 2 exchanges with one surface atom, of which DFT followed the lowest if it came within about 0.6 eV of the hops. Every energy here is DFT's, but which sites a saddle joins, and the stability of each point in other directions, rest on that corrected potential.", "left_out": "The energies have no zero-point or thermal part, and no spin–orbit coupling. The cell is neutral, and the surface has no defects but those named."}, "known_errors": ["Against 87 measured barriers on flat faces, mostly of metals, r²SCAN+rVV10's median error is 26% (0.08 eV), more often too high than too low, which misses our mark of 20%. Between cases that share an adatom or a substrate and differ by over 0.1 eV, it has the right order in 169 of 186 pairs, with a mean error of 47% of the mean difference. The measurements have errors too, and those of different laboratories sometimes differ severalfold. On the 67 that all three have, the median errors are 25% in r²SCAN+rVV10, 26% in PBEsol and 19% in RPBE.", "Against 26 measured adsorption energies of metal atoms, nearly all on metals, r²SCAN+rVV10's median error is 26% (0.53 eV; always guessing the measured median gives 15%), and it binds too strongly in 21. That misses our mark of 10%.", "A harder search from other starts, begun on another potential, was made for 24 random cases of this sort. It changed none of 31 barriers by over 0.03 eV, and 2 more had a value in only one of the searches. Rearranged structures are only met by chance, and it met one over 0.1 eV below the usual search's lowest in 1 of those cases. In one its lowest site was 1.6 eV (20%) higher.", "In 15 random cases on flat metals, two more layers with a finer k-mesh and more vacuum changed barriers by a mean of 0.01 eV (2% of their mean size) and at most 0.03 eV, and adsorption energies by a mean of 0.04 eV (1% or less of their mean size) and at most 0.14 eV. In 1 case the larger cell gave no barrier. In one more the two cells' lowest sites were unlike structures, 2.8 eV apart.", "In 11 random cases on flat metals, a wider cell changed barriers by a mean of 0.01 eV (3% of their mean size) and at most 0.07 eV, and adsorption energies by a mean of 0.04 eV (1% of their mean size) and at most 0.11 eV. In one more the two cells' lowest sites were unlike structures, 1.1 eV apart."], "meanings": "An adsorption energy is from the clean slab and the free atom, and is negative where the atom binds. A barrier for hopping is the highest saddle on the lowest route that was found from the adatom's lowest site to a copy of it, less that site's energy. A structure counts as rearranged, and not as a site, if an atom of the slab has left its place, or if the adatom lies over 2 Å below where it would touch the slab from above (by covalent radii). In an exchange the adatom takes a surface atom's place, and that atom becomes the adatom. Its barrier also counts from the lowest site.", "energies_eV": {"barrier for hopping, in the easiest direction": {"RPBE": 0.663, "r²SCAN+rVV10": 0.55}, "barrier for exchange with a surface atom": {"RPBE": 0.75, "r²SCAN+rVV10": 1.145}, "adsorption energy": {"RPBE": -4.089, "r²SCAN+rVV10": -4.314}}, "rates_per_second": {"about": "At 25, 100, 250 and 400 °C, for crossing one copy of that saddle from the site that its barrier counts from, by transition-state theory with no tunnelling or recrossing. Every method takes RPBE's prefactors, which treat the adatom alone, on a held slab, as a quantum harmonic oscillator. The prefactors haven't been checked against measurements, and an error of 0.1 eV in a barrier changes a rate 49-fold at 25 °C and 5.6-fold at 400 °C.", "hopping, in the easiest direction": {"prefactor": "3.7e12, 3.6e12, 3.6e12, 3.6e12 (from vibrations of 4.4, 4.5 and 4.6 THz at the site, and 4.6 and 5.5 THz across the saddle)", "RPBE": "2.3e1, 4.0e3, 1.5e6, 3.9e7", "r²SCAN+rVV10": "1.8e3, 1.4e5, 1.8e7, 2.8e8"}, "exchange with a surface atom": {"prefactor": "3.7e12, 3.6e12, 3.6e12, 3.6e12 (assumed to be that for hopping in the easiest direction, so these rates may be tenfold off or more)", "RPBE": "7.7e-1, 2.7e2, 2.2e5, 8.8e6", "r²SCAN+rVV10": "1.6e-7, 1.3e-3, 3.4e1, 9.7e3"}}, "routes_in_RPBE": {"barrier for hopping, in the easiest direction": "Routes of this height span the whole plane. On the corrected potential one of them has 1 move, of 2.5 Å, and advances by (0.0, 2.5) Å.", "barrier for exchange with a surface atom": "On the corrected potential the Ni atom that is pushed out ends 3.4 Å from where the adatom was."}, "sites_and_saddles_in_RPBE": {"lowest site": {"place": "a fourfold hollow", "nearest_neighbours_A": "3 Ni at 2.27, 1 Ni at 2.28", "height_over_the_clean_slab's_outermost_atom_A": 1.43, "most_displaced_atom_of_the_slab": "Ni, by 0.08 Å", "adatom's_Bader_charge_e": 0.78, "adatom's_Hirshfeld_moment_muB_along_the_top_layer's": -1.49, "change_in_the_work_function_eV": -0.63, "atoms_around_the_adatom_A": "V 0.00 0.00 0.00; Ni -1.28 -1.28 -1.36; Ni 1.29 -1.28 -1.36; Ni -1.28 1.29 -1.36; Ni 1.29 1.29 -1.36; Ni 0.01 0.01 -3.13; Ni 0.01 -2.51 -3.15; Ni -2.52 0.01 -3.15; Ni 2.53 0.01 -3.15; Ni 0.01 2.53 -3.15"}, "saddle of the hop": {"energy_over_the_lowest_site_eV": 0.663, "place": "a bridge", "nearest_neighbours_A": "2 Ni at 2.17", "height_over_the_clean_slab's_outermost_atom_A": 1.59, "most_displaced_atom_of_the_slab": "Ni, by 0.16 Å", "adatom's_Bader_charge_e": 0.74, "adatom's_Hirshfeld_moment_muB_along_the_top_layer's": -2.5, "change_in_the_work_function_eV": -0.65, "adatom's_rough_share_of_the_motion_along_the_path": 0.94, "atoms_around_the_adatom_A": "V 0.00 0.00 0.00; Ni -1.40 0.00 -1.66; Ni 1.40 0.00 -1.66; Ni 1.25 -2.47 -1.54; Ni -1.25 -2.47 -1.54; Ni 1.25 2.47 -1.54; Ni -1.25 2.47 -1.54; Ni 0.00 -1.27 -3.31; Ni 0.00 1.27 -3.31; Ni 3.80 0.00 -1.62; Ni -3.80 0.00 -1.62"}, "saddle of the exchange": {"energy_over_the_lowest_site_eV": 0.75, "nearest_neighbours_A": "1 Ni at 2.13, 2 Ni at 2.18, 1 Ni at 2.45, 1 Ni at 2.46", "height_over_the_clean_slab's_outermost_atom_A": 0.7, "most_displaced_atom_of_the_slab": "Ni, by 1.17 Å, with its neighbours 1 V at 2.13, 2 Ni at 2.26 Å", "adatom's_Bader_charge_e": 0.86, "adatom's_Hirshfeld_moment_muB_along_the_top_layer's": -0.9, "change_in_the_work_function_eV": -0.1, "adatom's_rough_share_of_the_motion_along_the_path": 0.35, "atoms_around_the_adatom_A": "V 0.00 0.00 0.00; Ni -1.50 -1.50 -0.04; Ni 1.86 -0.92 -0.66; Ni -0.92 1.86 -0.66; Ni 0.42 0.42 -2.38; Ni 1.68 1.68 -0.65; Ni 0.41 -2.05 -2.32; Ni -2.05 0.41 -2.32; Ni -0.74 -3.53 -0.68; Ni -3.53 -0.74 -0.68; Ni -2.08 -2.08 -2.38; Ni 1.72 -3.37 -0.71; Ni -3.37 1.72 -0.71; Ni 2.94 0.45 -2.44; Ni 0.45 2.94 -2.44"}, "end of the exchange": {"nearest_neighbours_A": "1 Ni at 2.32, 2 Ni at 2.47, 3 Ni at 2.48, 1 Ni at 2.51, 2 Ni at 2.54", "height_over_the_clean_slab's_outermost_atom_A": 0.03, "most_displaced_atom_of_the_slab": "Ni, by 2.34 Å, with its neighbours 1 V at 2.32, 2 Ni at 2.40, 1 Ni at 2.43 Å", "place": "in the place of the atom that it pushed out", "adatom's_Bader_charge_e": 1.0, "adatom's_Hirshfeld_moment_muB_along_the_top_layer's": -0.98, "change_in_the_work_function_eV": -0.24, "atoms_around_the_adatom_A": "V 0.00 0.00 0.00; Ni -1.20 -1.20 1.58; Ni 0.01 2.47 -0.03; Ni 2.47 0.01 -0.03; Ni -1.25 -1.25 -1.73; Ni -1.25 1.25 -1.74; Ni 1.25 -1.25 -1.74; Ni 1.27 1.27 -1.76; Ni 0.02 -2.54 0.00; Ni -2.54 0.02 0.00; Ni 0.00 0.00 -3.53; Ni -2.50 2.51 -0.02; Ni 2.51 -2.50 -0.02; Ni 2.50 2.50 -0.02; Ni -2.51 -2.51 0.00"}}, "clean_surface": {"work_function_eV": {"RPBE": 4.72, "r²SCAN+rVV10": 5.06}, "top_layer's_d_band_centre_from_the_Fermi_level_eV": {"RPBE": {"Ni": -1.35}}, "largest_Hirshfeld_moment_of_an_atom_muB": {"RPBE": 0.75, "r²SCAN+rVV10": 0.79}}, "free_atom": {"moment_muB": {"RPBE": 5.0, "r²SCAN+rVV10": 5.0}, "note": "Each is that method's lowest state, while the real atom has 3 unpaired electrons (by ASE's table)."}, "run_times": ["r²SCAN+rVV10 relaxation of a bulk metal in the DFT code (1 atoms): 9 s on 8 vCPUs (AMD EPYC).", "r²SCAN+rVV10 relaxation of a clean slab (80 atoms): 512 s on 16 vCPUs (AMD EPYC).", "RPBE relaxation of a bulk metal in the DFT code (1 atoms): 8 s on 8 vCPUs (AMD EPYC).", "RPBE relaxation of a clean slab, 2 runs (80 atoms): 27 to 224 s each on 16 vCPUs (AMD EPYC).", "search for sites and paths on the learned potential PET-OMat-S v1.0.0 (81 atoms): 101 s on 8 vCPUs (Intel Xeon).", "RPBE single points that steer the search in the DFT code, 4 runs (81 atoms): 18 to 34 s each on one H100.", "search for sites and paths on the learned potential PET-OMat-S v1.0.0, corrected to the DFT points so far, 2 runs (81 atoms): 119 to 197 s each on 8 vCPUs (AMD EPYC).", "RPBE points that settle a minimum, and its search for lower states, in the DFT code, 2 runs (81 atoms): 51 to 53 s each on one H100.", "RPBE points that settle a saddle, and its search for lower states, in the DFT code, 2 runs (81 atoms): 44 to 50 s each on one H100.", "RPBE single point of a clean slab, with the search for lower states, in the DFT code (80 atoms): 217 s on 16 vCPUs (AMD EPYC).", "RPBE states of a free atom in the DFT code (1 atoms): 31 s on 8 vCPUs (AMD EPYC).", "RPBE single points for the adatom's vibrations in the DFT code, 2 runs (81 atoms): 30 to 32 s each on one H100.", "r²SCAN+rVV10 single point of a clean slab, with the search for lower states, in the DFT code (80 atoms): 424 s on 16 vCPUs (AMD EPYC).", "r²SCAN+rVV10 states of a free atom in the DFT code (1 atoms): 96 s on 8 vCPUs (AMD EPYC).", "r²SCAN+rVV10 points that settle a minimum, and its search for lower states, in the DFT code (81 atoms): 75 s on one H100.", "r²SCAN+rVV10 points that settle a saddle, and its search for lower states, in the DFT code, 2 runs (81 atoms): 79 to 94 s each on one H100."]}